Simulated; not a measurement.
{"formula": "Bi2Te3", "space_group": "R-3m", "property": "a dopant's or impurity's charge states, levels and formation energy", "of": {"defect": "Pt on Bi's site"}, "series": ["Guests on Bi's site in Bi2Te3 (R-3m)", "Pt on Bi's site in different crystals"], "results": {"r²SCAN+rVV10": {"method": {"name": "r²SCAN+rVV10 supercell at one k-point, searched from several starting structures in PBEsol, corrected for its size, and set against HSE06's band edges, with the energies of the states that are stable or nearly so from a larger supercell of 95 atoms at four k-points", "program": "VASP 6.6.1 for the supercells and the alignment of the band edges, and our DFT code for the host's permittivities, gap in HSE06 and competing phases, with our own scripts for the search, the relaxations and the size correction", "known_error": "As it's run here, against 33 measured levels of 4d and 5d metals on a site (21 in Si or Ge), this method was 0.18 eV off on average, or 14% of the gap (35% at worst), and mostly too high, where guessing mid-gap is 26% off. Any that it didn't find in the gap (5) count as at its edge. That passed our mark. For impurities of all sorts it missed our pass mark in Ge, since it lacked over a fifth of the levels and it often mistook the change from one guest to another: 29 levels were 24% of the gap off on average, and mostly too high. The tests of the method as it's run here weren't blind: the calculation, and our rules for which values count, were refined after results on those cases had been seen, though nothing was fitted to them. Formation energies were checked only for 8 interstitial 3d metals in Si, and were 0.43 eV (16%) from measured ones on average, and mostly too low.", "formation_energies": "They are VASP's, all raised by 0.02 eV, which is our DFT code's difference from it on single points at a charge of +1, each with its own elements. That is because VASP's PAW files here are lighter."}, "values": {"host_band_gap_in_HSE06_eV": 0.84, "stable_charges": [1, 0, -1], "transition_levels": [{"charges": "+1/0", "above_valence_band_eV": 0.62, "below_conduction_band_eV": 0.22}, {"charges": "0/-1", "above_valence_band_eV": 0.72, "below_conduction_band_eV": 0.13}], "formation_energy_with_fermi_level_at_valence_band_top_eV": {"+1": 0.84, "0": 1.45, "-1": 2.17}, "formation_energy_with_fermi_level_in_mid_gap_eV": 1.26, "growth_for_these_energies": {"favours_the_defect": "most", "chemical_potentials_from_elements_at_0_K_eV": {"Pt": -0.71, "Bi": -0.24}, "in_equilibrium_with": ["solid BiPt₄Te₇ (structure from our own calculations)", "solid PtTe₂ from the Materials Project"]}, "unpaired_electrons": {"+1": 0, "0": 1, "-1": 0}}, "bader_charges": {"method": "Bader's partition of r²SCAN+rVV10's density in our DFT code, on VASP's structures and spins, in units of e. They are usually much smaller than formal charges.", "by_the_cell's_charge": {"+1": {"guest": -0.27, "atom_that_it_replaces": 0.74, "nearest_neighbours": [{"element": "Te", "count": 6, "mean_charge": -0.3, "in_the_perfect_crystal": -0.54}]}, "0": {"guest": -0.26, "atom_that_it_replaces": 0.74, "nearest_neighbours": [{"element": "Te", "count": 6, "mean_charge": -0.34, "in_the_perfect_crystal": -0.54}]}, "−1": {"atom_that_it_replaces": 0.74, "nearest_neighbours": [{"element": "Te", "count": 6, "in_the_perfect_crystal": -0.54}]}}}, "second_code": {"method": "Our DFT code repeated the stable states in r²SCAN+rVV10 as single points on VASP's structures and spins, with its own PAW files and its own energies of the elements. It then searched each for a lower electronic state, with the spin free and the atoms held. The structures, the band edges, any change in a larger supercell and any hydrogen-like estimate are taken from the first calculation, so those aren't checked.", "levels_above_valence_band": {"(+1/0)": {"VASP_eV": 0.62, "dft_eV": 0.63, "difference_as_percent_of_the_gap": 0.9}, "(0/−1)": {"VASP_eV": 0.72, "dft_eV": 0.72, "difference_as_percent_of_the_gap": -0.1}}, "formation_energy_from_the_elements_in_mid_gap": {"VASP_eV": 0.78, "dft_eV": 0.79, "difference_as_percent": 2.3}, "search_by_charge": {"+1": "It found no state more than 0.05 eV lower.", "0": "It found no state more than 0.05 eV lower.", "−1": "It found no state more than 0.05 eV lower."}}, "g0w0": {"method": "Our DFT code ran G₀W₀ from r²SCAN, without spin–orbit coupling, on the host's own cell, with a k-mesh of 7×7×3, and on the defect's closed shells, with the supercell's 50 sites and one k-point. A closed shell's quasiparticle gives the level with the atoms held, and our own code corrects that for the cell's size, taking its charge as a point. VASP's energy of the relaxation that follows is added where an electron leaves, and subtracted where one arrives. A level that takes several electrons at once is the mean of its steps. These levels weren't converged in the cell's size or checked against measurements, and a d or f level can depend strongly on the functional from which G₀W₀ starts.", "host's_gap_eV": 0.81, "levels": {"(+1/0)": {"r²SCAN+rVV10's_level_as_percent_of_HSE06's_gap": 73, "G₀W₀'s_level_above_its_valence_band_eV": 0.64, "as_percent_of_its_gap": 79, "steps": [{"from_charge": 1, "to_charge": 0, "G₀W₀'s_level_with_the_atoms_held_eV": 0.75, "r²SCAN+rVV10's_relaxation_energy_eV": 0.21, "change_in_a_larger_supercell_eV": 0.09}]}, "(0/−1)": {"r²SCAN+rVV10's_level_as_percent_of_HSE06's_gap": 85, "G₀W₀'s_level_above_its_valence_band_eV": 0.65, "as_percent_of_its_gap": 80, "steps": [{"from_charge": -1, "to_charge": 0, "G₀W₀'s_level_with_the_atoms_held_eV": 0.23, "r²SCAN+rVV10's_relaxation_energy_eV": 0.21, "change_in_a_larger_supercell_eV": 0.21}]}}}}, "HSE06": {"method": {"name": "HSE06 supercell at one k-point, with the atoms relaxed from where r²SCAN+rVV10 left them after a search in PBEsol, and corrected for its size, with r²SCAN+rVV10's changes of energy in a larger supercell of 95 atoms at four k-points", "program": "Our DFT code, after the semilocal runs in VASP 6.6.1, with our own scripts for the search, the relaxations and the size correction", "known_error": "As it's run here, against 33 measured levels of 4d and 5d metals on a site (21 in Si or Ge), this method was 0.12 eV off on average, or 10% of the gap (32% at worst), and mostly too high, where guessing mid-gap is 26% off. Any that it didn't find in the gap (6) count as at its edge. That passed our mark. For impurities of all sorts it missed our pass mark in Ge, since it lacked over a fifth of the levels and it often mistook the change from one guest to another: 30 levels were 24% of the gap off on average, and mostly too high. The tests of the method as it's run here weren't blind: the calculation, and our rules for which values count, were refined after results on those cases had been seen, though nothing was fitted to them."}, "values": {"host_band_gap_eV": 0.86, "stable_charges": [1, -1], "further_charges_may_be_stable": true, "transition_levels": [{"charges": "+1/-1", "above_valence_band_eV": 0.64, "below_conduction_band_eV": 0.23}]}}, "DD-RSH-CAM": {"method": {"name": "DD-RSH-CAM supercell at one k-point, with the atoms relaxed from where r²SCAN+rVV10 left them after a search in PBEsol, and corrected for its size, with r²SCAN+rVV10's changes of energy in a larger supercell of 95 atoms at four k-points", "program": "Our DFT code, after the semilocal runs in VASP 6.6.1, with our own scripts for the search, the relaxations and the size correction", "known_error": "As it's run here, against 31 measured levels of 4d and 5d metals on a site (21 in Si or Ge), this method was 0.17 eV off on average, or 13% of the gap (32% at worst), and mostly too high, where guessing mid-gap is 25% off. Any that it didn't find in the gap (6) count as at its edge. That passed our mark. It gave no value for 2 more. For impurities of all sorts it missed our pass mark in Ge, since it lacked over a fifth of the levels and it often mistook the change from one guest to another: 30 levels were 23% of the gap off on average, and mostly too high. The tests of the method as it's run here weren't blind: the calculation, and our rules for which values count, were refined after results on those cases had been seen, though nothing was fitted to them."}, "values": {"host_band_gap_eV": 0.7, "stable_charges": [1, -1], "further_charges_may_be_stable": true, "transition_levels": [{"charges": "+1/-1", "above_valence_band_eV": 0.45}]}}}, "formation_energy_from_the_elements_in_mid_gap": {"about": "The guest comes from its element at 0 K, and any atom that it replaces returns to its own, so no compound limits their chemical potentials. The Fermi level is in the middle of HSE06's gap, and each method has its own lowest charge there. The elements have r²SCAN's structures and magnetic orders in each method, but for weak moments and moves worth under 0.05 eV, and any change that r²SCAN found in a larger supercell is added in each. Unless it's noted otherwise, the r²SCAN and rev-vdW-DF2 values are VASP's, shifted by our DFT code's difference from it on single points in r²SCAN. The HSE06 value comes from the same code and supercells as its levels, with no dispersion forces. The rev-vdW-DF2 value comes from single points in VASP on r²SCAN's structures and spins, at each charge within 0.5 eV of the lowest in r²SCAN. HSE06's and rev-vdW-DF2's formation energies haven't been checked against measurements. HSE06's value rests on elemental Pt, and a hybrid is poorly suited to a metal with partly filled d bands.", "r²SCAN+rVV10": {"program": "VASP, shifted towards our DFT code", "charge": 1, "energy_eV": 0.79}, "HSE06": {"program": "our DFT code", "charge": 1, "energy_eV": 0.38, "by_charge_with_fermi_level_at_valence_band_top_eV": {"+1": -0.06, "−1": 1.22}}, "rev-vdW-DF2": {"program": "VASP, shifted towards our DFT code", "charge": 1, "energy_eV": 0.81}, "agreement": {"on_the_sign": "they agree", "spread_eV": 0.43, "spread_as_percent_of_the_mean_size": 65}}, "explaining_quantities": {"about": "These are for the first supercell, and the charges that came out stable, except those whose energy is only an estimate. Each functional relaxes from the last one's structure, and stops once it's predicted to gain under 8 meV more (16 in r²SCAN, after its first step), so distances may be a few hundredths of an Å off its own minimum, or still the last one's. One k-point can split bonds that should be equal, by as much as 6% for a soft centre in a narrow gap, and so a splitting of that size doesn't show a real distortion. A guest's move off its site may be false too. Orbitals are Kohn–Sham ones at the supercell's one k-point, which misses the band edges, and count from that functional's own valence-band top with no correction for the cell's charge, so they aren't transition levels. The nearest atoms needn't all be bonded.", "host_band_edges_on_r²SCAN+rVV10's_structure_with_the_mean_potentials_aligned": {"r²SCAN+rVV10": {"valence_band_top_eV": 0.0, "conduction_band_bottom_eV": 0.66}, "HSE06": {"valence_band_top_eV": -0.18, "conduction_band_bottom_eV": 0.66}}, "host_static_permittivity_in_r²SCAN_principal_values": [23.5, 102.9, 102.9], "r²SCAN+rVV10": {"moments_and_shares": "within VASP's atomic spheres", "nearest_atoms_of_the_replaced_atom_Å": {"Te": [3.05, 3.08, 3.11, 3.25, 3.27, 3.28]}, "by_charge": {"+1": {"nearest_atoms_Å": {"Te": [2.72, 2.73, 2.76, 2.76, 2.77, 2.8]}, "largest_move_of_a_host_atom_Å": 0.58, "the_cell's_moment_μB": 0, "highest_filled_orbital": {"eV": -0.26, "percent_on_the_guest": 2}, "lowest_empty_orbital": {"eV": 0.52, "percent_on_the_guest": 29}}, "0": {"nearest_atoms_Å": {"Te": [2.71, 2.73, 2.73, 2.78, 2.85, 2.98]}, "guest_off_its_site_Å": 0.27, "largest_move_of_a_host_atom_Å": 0.55, "the_cell's_moment_μB": 1, "moment_on_the_guest_μB": 0.28, "highest_filled_orbital": {"eV": 0.16, "percent_on_the_guest": 31}, "lowest_empty_orbital": {"eV": 0.53, "percent_on_the_guest": 33}}, "-1": {"nearest_atoms_Å": {"Te": [2.68, 2.68, 2.7, 2.72, 3.15, 3.17]}, "guest_off_its_site_Å": 0.23, "largest_move_of_a_host_atom_Å": 0.57, "the_cell's_moment_μB": 0, "highest_filled_orbital": {"eV": 0.16, "percent_on_the_guest": 39}, "lowest_empty_orbital": {"eV": 0.92, "percent_on_the_guest": 25}}}}, "HSE06": {"moments_and_shares": "Hirshfeld's and Voronoi's, in our DFT code", "nearest_atoms_of_the_replaced_atom_Å": {"Te": [3.05, 3.07, 3.09, 3.25, 3.27, 3.27]}, "by_charge": {"+1": {"nearest_atoms_Å": {"Te": [2.69, 2.7, 2.73, 2.73, 2.74, 2.77]}, "guest_off_its_site_Å": 0.34, "largest_move_of_a_host_atom_Å": 0.6, "the_cell's_moment_μB": 0, "highest_filled_orbital": {"percent_on_the_guest": 1}, "lowest_empty_orbital": {"eV": 0.91, "percent_on_the_guest": 16}}, "-1": {"nearest_atoms_Å": {"Te": [2.65, 2.66, 2.66, 2.67, 3.28, 3.39]}, "largest_move_of_a_host_atom_Å": 0.58, "the_cell's_moment_μB": 0, "highest_filled_orbital": {"eV": -0.07, "percent_on_the_guest": 21}, "lowest_empty_orbital": {"eV": 1.32, "percent_on_the_guest": 11}}}}, "DD-RSH-CAM": {"moments_and_shares": "Hirshfeld's and Voronoi's, in our DFT code", "nearest_atoms_of_the_replaced_atom_Å": {"Te": [3.05, 3.08, 3.11, 3.25, 3.27, 3.28]}, "by_charge": {"+1": {"nearest_atoms_Å": {"Te": [2.7, 2.71, 2.74, 2.74, 2.75, 2.78]}, "guest_off_its_site_Å": 0.34, "largest_move_of_a_host_atom_Å": 0.61, "the_cell's_moment_μB": 0, "highest_filled_orbital": {"eV": -0.29, "percent_on_the_guest": 1}, "lowest_empty_orbital": {"eV": 0.68, "percent_on_the_guest": 16}}, "-1": {"nearest_atoms_Å": {"Te": [2.66, 2.66, 2.67, 2.69, 3.28, 3.4]}, "guest_off_its_site_Å": 0.26, "largest_move_of_a_host_atom_Å": 0.6, "the_cell's_moment_μB": 0, "highest_filled_orbital": {"eV": -0.16, "percent_on_the_guest": 16}, "lowest_empty_orbital": {"eV": 1.1, "percent_on_the_guest": 11}}}}}, "structure": {"host": {"relaxed_in": "r²SCAN+rVV10", "relaxed_by": "our DFT code", "cell": {"a": 4.395, "c": 31.38}, "sites": [["Bi", "6c", 0, 0, 0.3984], ["Te", "3a", 0, 0, 0], ["Te", "6c", 0, 0, 0.2137]], "starting_structure": "a measured one from the Crystallography Open Database"}, "defect_in_r²SCAN+rVV10": {"supercell_vectors_Å": [[-10.987, 3.806, 0.0], [-2.197, 6.344, -10.46], [-2.197, -8.881, -10.46]], "the_16_nearest_atoms_from_the_guest_by_charge_Å": {"+1": [["Te", -1.86, -1.08, 1.67], ["Te", 1.84, -1.08, 1.7], ["Te", -0.02, 2.13, 1.74], ["Te", -1.95, 1.13, -1.59], ["Te", 1.96, 1.17, -1.56], ["Te", 0.0, -2.29, -1.6], ["Bi", 4.36, 0.03, 0.29], ["Bi", -4.38, 0.03, 0.28], ["Bi", -2.23, 3.78, 0.32], ["Bi", 2.21, 3.8, 0.32], ["Bi", 2.19, -3.81, 0.28], ["Bi", -2.18, -3.83, 0.28], ["Bi", -2.18, -1.24, -3.83], ["Bi", 0.0, 2.57, -3.79], ["Bi", 2.21, -1.26, -3.82], ["Te", -0.01, 5.07, -1.72]], "0": [["Te", 1.88, -1.05, 1.65], ["Te", 0.0, 2.14, 1.7], ["Te", -1.91, 1.13, -1.6], ["Te", 0.05, -2.24, -1.64], ["Te", -1.94, -1.15, 1.74], ["Te", 2.1, 1.25, -1.71], ["Bi", -4.34, 0.01, 0.25], ["Bi", -2.14, -3.78, 0.25], ["Bi", 2.23, -3.76, 0.22], ["Bi", -2.2, 3.78, 0.27], ["Bi", 4.39, 0.04, 0.22], ["Bi", 2.21, 3.8, 0.24], ["Bi", -2.14, -1.23, -3.86], ["Bi", 0.03, 2.59, -3.83], ["Bi", 2.27, -1.23, -3.87], ["Te", -4.35, -2.52, -1.8]], "-1": [["Te", 1.87, -1.04, 1.61], ["Te", 0.02, 2.11, 1.65], ["Te", -1.88, 1.12, -1.59], ["Te", 0.07, -2.18, -1.64], ["Te", -2.11, -1.28, 1.94], ["Te", 2.22, 1.31, -1.85], ["Bi", -2.12, -3.72, 0.28], ["Bi", -4.3, -0.03, 0.26], ["Bi", -2.18, 3.75, 0.23], ["Bi", 2.25, -3.74, 0.17], ["Bi", 2.21, 3.78, 0.19], ["Bi", 4.38, 0.03, 0.18], ["Bi", -2.11, -1.22, -3.87], ["Bi", 0.04, 2.58, -3.86], ["Bi", 2.33, -1.2, -3.9], ["Te", -4.32, -2.51, -1.82]]}}}, "notes": {"on all the methods": ["Charges from +3 to −1 were calculated, in a supercell of 50 atoms whose images lie 11.6 Å apart. There, at one mean-value k-point, away from Γ, VASP relaxed 65 defect structures with PBEsol, and then, with r²SCAN+rVV10, the best at each charge that the defect held. A relaxation stops, often at its first step in the second functional, once it is predicted to gain under 4 meV more in the first or 8 meV in the second (16 after its first step), and that gain is counted. One that runs out of steps may have up to 50 meV left. The size correction (after Kumagai and Oba) uses a static permittivity of 23 to 103 by axis. Of the structures in PBEsol, 28 began from random distortions, at charges of +1, 0 and −1. Where PBEsol left other forms near the best there, the lowest few were relaxed in r²SCAN+rVV10 too. Last, three in PBEsol began from the best structure of a nearby charge. That stage found no clearly lower state that is counted.", "Only the nearest neighbours are listed, so longer bonds may be left out.", "Every value leaves out spin–orbit coupling, which in r²SCAN+rVV10 narrows the host's gap by 0.60 eV (88%). It is strong in the 5d shell of Pt, so any level or spin that involves that shell is less sure.", "The host was relaxed with its symmetry kept. On a coarser k-mesh that both codes took, VASP's gap with the supercell's PAW files differs from our DFT code's in HSE06 by −0.060 eV (−7.1%), and in DD-RSH-CAM by −0.023 eV (−3.4%). The conduction-band bottom is set by our DFT code's gap, so depths below it from VASP's cells would change by as much against VASP's own.", "DD-RSH-CAM's share of exact exchange comes from the electronic permittivity in r²SCAN, and wasn't made self-consistent. Fitted to the screening in the random-phase approximation on r²SCAN's bands, its inverse range is 1.16 Å⁻¹.", "Spin–orbit coupling closes the host's gap in r²SCAN, or nearly does, and may invert its bands, so that gap's change may understate how far the edges move.", "The search can still miss a lower structure. In 91 settled defects of a random sample, twelve further random starting structures at each charge that they held lowered the least energy at some Fermi level by over 0.1 eV in 11, in r²SCAN's first supercell. The median of those falls was 0.4 eV (17% of the gap), and the largest 1.9 eV. Counting unstable charges too, 27 of 424 states fell by over 0.1 eV. This record's values include no such further random structures.", "To scale any error here, 0.1 eV is 12% of this crystal's gap in HSE06. The tests and other runs of ours that the methods' notes cite mostly used earlier builds of the programs."], "on r²SCAN+rVV10": ["Aligned by the mean electrostatic potential, HSE06's valence-band top lies 0.18 eV below r²SCAN+rVV10's, and its conduction-band bottom level with r²SCAN+rVV10's, whose gap is 0.66 eV with the supercell's settings. Unless it is said below, a deep level stays put while those edges move, so its depth changes by that edge's shift.", "With r²SCAN+rVV10, VASP also relaxed the states that are stable or nearly so in a larger supercell, of 95 atoms whose images lie 15.2 Å apart, and corrected them likewise. That changed their energies by −0.34 eV at +1, −0.25 eV at 0 and −0.04 eV at −1. In that cell they and the perfect crystal were last relaxed with four k-points in place of one, which by itself changed their energies by up to 0.25 eV. The results include those changes, while the structures and the relaxation that follows a capture are the first cell's. Any other charge takes the change of the nearest one that was repeated. Counting from the valence-band top, the first cell alone gave (+1/−1) at 0.52 eV. A still larger cell might move (0/−1) and the formation energy by up to as much again, either way.", "At a charge of +1, it has 6 Te at 2.72 to 2.80 Å, where Bi had 6 Te at 3.06 to 3.26 Å, and lies 0.3 Å off the site. At a charge of 0, with one unpaired electron and 57% of the atoms' spin on one Pt and one Te, it has 6 Te at 2.71 to 2.98 Å, where Bi had 6 Te at 3.06 to 3.26 Å, and lies 0.3 Å off the site. At a charge of −1, it has 6 Te at 2.68 to 3.17 Å, where Bi had 6 Te at 3.06 to 3.26 Å.", "At a charge of +3 it or the atoms near it can rearrange, but the best such structure that was found misses being stable by 0.54 eV where it comes nearest: it has 6 Te at 2.71 to 2.78 Å, where Bi had 6 Te at 3.06 to 3.26 Å, and lies 0.5 Å off the site, and 2 Te atoms have moved 0.7 to 0.9 Å towards the defect's site, and two Te have formed a bond of 2.83 Å.", "At a charge of 0 the defect can capture a hole from the valence-band top, which frees 0.62 eV. The atoms then move, by 4.3 amu^½ Å in mass-weighted distance, and give 0.25 eV to phonons, so the emission peaks at 0.37 eV. Of that relaxation, 0.04 eV is the correction for the cell's size, mostly for the ions' polarisation beyond it. The motion and its forces are only those within the cell. By the forces that set off that motion, the phonons' mean energy is 11 meV, and so the Huang–Rhys factor is 24. That makes the band 0.12 eV wide at half its height in the cold, and 0.27 eV at 300 K. The two states' parabolas cross 0.13 eV up, which is the classical barrier to capture without light. Any error in HSE06's gap passes into these energies. Stiff modes rule the phonons' mean energy, so the Huang–Rhys factor is a lower bound. This isn't the light of a transition within Pt's own d or f shells, which wasn't calculated. In our tests of an earlier version of this method in GaN, emission peaks were 0.15 to 0.9 eV too low, or 4 to 26% of its gap.", "Where Pt has a partly filled d or f shell, its levels are less sure, since r²SCAN misplaces such a shell.", "These numbers aren't settled, and are only for information. With the Fermi level at the valence-band top, the formation energy came out at 1.37 eV at a charge of +3.", "The charge 0 is stable by only 0.05 eV, which is within this method's error, so it may not be stable at all.", "The chemical potentials rest on energies at 0 K in r²SCAN+rVV10, by our DFT code, of the elements, the host and any competing phases, each relaxed within its symmetry and searched for lower magnetic states in small cells. Those phases were picked from lists of known and predicted crystals by earlier calculations and learned potentials' estimates, so one may have been missed. Unmeasured cells that seem to be only the host with a little of the guest weren't counted.", "The potentials depend on a compound of which our lists have no measured structure. If it isn't really so stable, the defect would usually cost less."], "on HSE06": ["Our DFT code then relaxed the perfect cell and four of the defect's structures in HSE06, on the same lattice but without dispersion forces. The perfect cell's atoms moved by up to 0.03 Å, which gained 0.03 eV, and the defect's structures were given the same moves beforehand. The valence-band top and the gap of 0.86 eV are HSE06's by our DFT code for the crystal's own cell, whose atoms were relaxed likewise, but on a k-mesh and with its symmetry kept. That widened the gap by 0.02 eV.", "At each structure's end our DFT code searched for a lower electronic state, with the net spin free. The atoms were held in that search, so it can miss a state that is lower only once they have moved. For the states that count it found none more than 0.03 eV lower.", "With r²SCAN+rVV10, VASP also relaxed the states that are stable or nearly so in a larger supercell, of 95 atoms whose images lie 15.2 Å apart, and corrected them likewise. That changed their energies by −0.34 eV at +1, −0.25 eV at 0 and −0.04 eV at −1. In that cell they and the perfect crystal were last relaxed with four k-points in place of one, which by itself changed their energies by up to 0.25 eV. HSE06 wasn't run in that cell, and its energies at those charges are given the same changes. A still larger cell might move a level by up to as much again, either way. Any other charge takes the change of the nearest one that was repeated.", "As the Fermi level rises through the gap, the defect's charge goes from +1 to −1. (+1/−1) lies 0.64 eV above the valence-band top and 0.23 eV below the conduction-band bottom. It takes more than one electron at once, but there the charge 0 lies 0.02 eV higher, so near that a negative U isn't shown.", "Counting from the valence-band top, the study from r²SCAN+rVV10's energies, in HSE06's gap of 0.84 eV on r²SCAN's structure, has (+1/0) at 0.62 eV; (0/−1) at 0.72 eV.", "At a charge of +1, it has 6 Te at 2.69 to 2.77 Å, where Bi had 6 Te at 3.05 to 3.25 Å, and lies 0.3 Å off the site. At a charge of −1, it has 5 Te at 2.65 to 3.28 Å, where Bi had 6 Te at 3.05 to 3.25 Å (of which 1 Te is now 3.39 Å away), and lies 0.3 Å off the site.", "At a charge of +3 it can rearrange, but the best such structure that was found misses being stable by 0.37 eV where it comes nearest: it has 6 Te at 2.69 to 2.75 Å, where Bi had 6 Te at 3.05 to 3.25 Å, and lies 0.5 Å off the site, and 2 Te atoms have moved 0.8 to 1.0 Å towards the defect's site, and two Te have formed a bond of 2.73 Å.", "The defect's own relaxation in HSE06 gained 0.06 eV at +3, 0.02 eV at +1, 0.02 eV at 0 and 0.07 eV at −1.", "The following capture's numbers are only for information, and aren't settled, since one of its two states isn't counted as stable. At a charge of −1 the defect can capture a hole from the valence-band top, which frees 0.62 eV. The atoms then move, by 8.5 amu^½ Å in mass-weighted distance, and give 0.37 eV to phonons, so the emission peaks at 0.25 eV. Of that relaxation, 0.04 eV is the correction for the cell's size, mostly for the ions' polarisation beyond it. The motion and its forces are only those within the cell. By the forces that set off that motion, the phonons' mean energy is 7 meV, and so the Huang–Rhys factor is 50. That makes the band 0.12 eV wide at half its height in the cold, and 0.33 eV at 300 K. The two states' parabolas cross 0.04 eV up, which is the classical barrier to capture without light. Any error in HSE06's gap passes into these energies. This capture is at the level (0/−1), 0.62 eV above the valence-band top and 0.25 eV below the conduction-band bottom. That isn't among the levels above, since the state at a charge of 0 misses being stable by 0.02 eV where it comes nearest. In that state, with one unpaired electron and 52% of the atoms' spin on one Pt and one Te, it has 6 Te at 2.68 to 2.99 Å, where Bi had 6 Te at 3.05 to 3.25 Å, and lies 0.3 Å off the site.", "Where Pt has a partly filled d or f shell, its levels are less sure, since its starting structures and spins come from semilocal functionals, and a hybrid too can misplace such a shell."], "on DD-RSH-CAM": ["Our DFT code then relaxed the perfect cell and four of the defect's structures in DD-RSH-CAM, on the same lattice but without dispersion forces. The perfect cell's atoms hardly moved. The valence-band top and the gap of 0.70 eV are DD-RSH-CAM's by our DFT code for the crystal's own cell, whose atoms were relaxed likewise, but on a k-mesh and with its symmetry kept. That hardly changed the gap. DD-RSH-CAM's share of exact exchange falls from 100% at short range to 4% at long range, which is the inverse of the crystal's electronic permittivity, and is half way between at 0.4 Å.", "At each structure's end our DFT code searched for a lower electronic state, with the net spin free. The atoms were held in that search, so it can miss a state that is lower only once they have moved. For the states that count it found none more than 0.03 eV lower.", "With r²SCAN+rVV10, VASP also relaxed the states that are stable or nearly so in a larger supercell, of 95 atoms whose images lie 15.2 Å apart, and corrected them likewise. That changed their energies by −0.34 eV at +1, −0.25 eV at 0 and −0.04 eV at −1. In that cell they and the perfect crystal were last relaxed with four k-points in place of one, which by itself changed their energies by up to 0.25 eV. DD-RSH-CAM wasn't run in that cell, and its energies at those charges are given the same changes. A still larger cell might move a level by up to as much again, either way. Any other charge takes the change of the nearest one that was repeated.", "As the Fermi level rises through the gap, the defect's charge goes from +1 to −1. (+1/−1) lies 0.45 eV above the valence-band top and 0.25 eV below the conduction-band bottom. It takes more than one electron at once, but there the charge 0 lies 0.00 eV higher, so near that a negative U isn't shown.", "Counting from the valence-band top, the study from r²SCAN+rVV10's energies, in HSE06's gap of 0.8 eV, has (+1/0) at 0.62 eV; (0/−1) at 0.72 eV. That puts (+1/0) 0.23 eV and (0/−1) 0.13 eV below HSE06's conduction-band bottom.", "At a charge of +1, it has 6 Te at 2.70 to 2.78 Å, where Bi had 6 Te at 3.06 to 3.26 Å, and lies 0.3 Å off the site. At a charge of −1, it has 5 Te at 2.66 to 3.28 Å, where Bi had 6 Te at 3.06 to 3.26 Å (of which 1 Te is now 3.40 Å away), and lies 0.3 Å off the site.", "At a charge of +3 it can rearrange, but the best such structure that was found misses being stable by 0.64 eV where it comes nearest: it has 6 Te at 2.69 to 2.76 Å, where Bi had 6 Te at 3.06 to 3.26 Å, and lies 0.5 Å off the site, and 2 Te atoms have moved 0.7 to 1.0 Å towards the defect's site, and two Te have formed a bond of 2.78 Å.", "The defect's own relaxation in DD-RSH-CAM gained 0.03 eV at +3, 0.02 eV at +1, 0.02 eV at 0 and 0.06 eV at −1.", "The following capture's numbers are only for information, and aren't settled, since one of its two states isn't counted as stable. At a charge of −1 the defect can capture a hole from the valence-band top, which frees 0.45 eV. The atoms then move, by 8.3 amu^½ Å in mass-weighted distance, and give 0.33 eV to phonons, so the emission peaks at 0.12 eV. Of that relaxation, 0.04 eV is the correction for the cell's size, mostly for the ions' polarisation beyond it. The motion and its forces are only those within the cell. By the forces that set off that motion, the phonons' mean energy is 7 meV, and so the Huang–Rhys factor is 48. That makes the band 0.11 eV wide at half its height in the cold, and 0.31 eV at 300 K. The two states' parabolas cross 0.01 eV up, which is the classical barrier to capture without light. Any error in DD-RSH-CAM's gap passes into these energies. This capture is at the level (0/−1), 0.45 eV above the valence-band top and 0.25 eV below the conduction-band bottom. That isn't among the levels above, since the state at a charge of 0 misses being stable by 0.00 eV where it comes nearest. In that state, with one unpaired electron and 53% of the atoms' spin on one Pt and one Te, it has 6 Te at 2.69 to 3.00 Å, where Bi had 6 Te at 3.06 to 3.26 Å, and lies 0.3 Å off the site.", "Where Pt has a partly filled d or f shell, its levels are less sure, since its starting structures and spins come from semilocal functionals, and a hybrid too can misplace such a shell."]}, "run_times": ["HSE06 single point, with a search for lower states, in our DFT code, 2 runs (50 atoms): 452 to 1,048 s each on 8 vCPUs (Intel Xeon).", "HSE06 relaxation, with a search for lower states, in our DFT code, 5 runs (50 atoms): 376 to 1,336 s each on 8 vCPUs (AMD EPYC, Intel Xeon).", "HSE06 band edges of the host in our DFT code, 2 runs (5 atoms): 8 to 10 s each on 16 vCPUs (AMD EPYC).", "HSE06 relaxation of the host's own cell in our DFT code (5 atoms): 56 s on 8 vCPUs (Intel Xeon).", "DD-RSH-CAM single point, with a search for lower states, in our DFT code, 2 runs (50 atoms): 494 to 1,691 s each on 8 vCPUs (AMD EPYC, Intel Xeon).", "DD-RSH-CAM relaxation, with a search for lower states, in our DFT code, 5 runs (50 atoms): 234 to 1,631 s each on 8 vCPUs (AMD EPYC, Intel Xeon).", "DD-RSH-CAM band edges of the host in our DFT code (5 atoms): 10 s on 16 vCPUs (AMD EPYC).", "DD-RSH-CAM relaxation of the host's own cell in our DFT code (5 atoms): 15 s on 8 vCPUs (AMD EPYC).", "HSE06 single point of a reference in our DFT code, 2 runs (1 to 2 atoms): 9 to 69 s each on 8 vCPUs (AMD EPYC, Intel Xeon).", "r²SCAN+rVV10 single point, with a search for lower states, in our DFT code, 4 runs (50 atoms): 183 to 340 s each on 8 vCPUs (Intel Xeon).", "r²SCAN+rVV10 single point of a reference in our DFT code, 2 runs (1 to 2 atoms): 4 to 6 s each on 8 vCPUs (AMD EPYC).", "G₀W₀ of the host in our DFT code (5 atoms): 79 s on 16 vCPUs (Intel Xeon).", "G₀W₀ of a doped supercell in our DFT code, 2 runs (50 atoms): 310 to 513 s each on 16 vCPUs (AMD EPYC, Intel Xeon)."]}